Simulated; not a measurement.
{"formula": "Zr3Al2N", "space_group": "P4_132", "property": "Bader charges", "method": {"name": "r²SCAN, with Bader's analysis of the density", "program": "our DFT code", "known_error": "In our tests on over 100 crystals, our DFT code's and VASP's mean charges of an element differed by 0.01 e in the median, and by about 0.3 e at most, in perchlorates, where our DFT code's match a calculation with all the electrons."}, "notes": ["A Bader charge is not an oxidation state: in a salt it's usually smaller, and in an alloy it also counts how the atoms share the space.", "Our own script averages the atoms' charges, and gives any maximum of the density on a bond between two like atoms of a non-metal or metalloid to those atoms.", "Electrons between the atoms, as in an electride, count as an atom's unless the density has a maximum there."], "caution": "The crystal's structure or ground state is in some doubt; see the notes after the results.", "structure": {"cell": {"a": 7.384}, "sites": [["Zr", "12d", 0.125, 0.2076, 0.4576], ["Al", "8c", 0.0732, 0.0732, 0.0732], ["N", "4a", 0.375, 0.375, 0.375]], "relaxed_in": "r²SCAN", "starting_structure": "a calculated one from the Alexandria database"}, "values": {"mean_charges_e": {"Zr": 1.16, "Al": -0.79, "N": -1.9}, "mean_basin_volumes_Å3": {"Zr": 15.7, "Al": 20.5, "N": 12.5}}, "ground_state": {"method": "r²SCAN", "program": "our DFT code", "energy_above_hull_meV_per_atom": 55, "magnetic_order": "ferromagnetic", "kind_of_order_is_decided_in_this_method": false}, "notes_on_the_results": {"notes": ["The remaining notes are on the crystal's structure and ground state.", "The magnetic order is undecided, since a rougher run with opposed spins, which are slight within the atomic spheres, ended near or below parallel spins and wasn't followed up. DFT often gives a metal weak moments that the real one lacks, so this one's may not be real."]}, "run_times": {"this_property": ["Our DFT code, r²SCAN single point with Bader charges (24 atoms, 256 k-points, spin-polarised): 52 s on 16 vCPUs (AMD EPYC)."]}}